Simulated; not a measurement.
{"formula": "LiIrB", "space_group": "Fddd", "property": "surface energy and work function", "of": {"face": "(0 1 0)", "termination": "half a plane of Li, with B at 0.47 Å beneath it as cut"}, "method": {"name": "r²SCAN on a slab", "program": "dft", "known_error": "In our r²SCAN tests, work functions were 0.2 eV too low on average and up to 0.7 (37 faces of 16 crystals), and five elements' mean surface energies within 21% of measurement; compounds' are untested."}, "notes": ["The surface stress is rough: in our test on one face of a metal, it went from 0.8 to 1.9 N/m with the mesh and the thickness.", "The cut leaves half of one plane on each side, and a face that ends in a whole plane can have very different values.", "The slab is bare and stoichiometric. A learned potential (PET-OMat) chose its cut and starting positions, from which r²SCAN relaxed it, with its middle held. A reconstruction may have been missed, and no other thickness was tried.", "The values leave out spin–orbit coupling."], "values": {"surface_energy_J_per_m2": 2.04, "work_function_eV": 3.61, "tensile_surface_stress_averaged_over_directions_N_per_m": 2.1, "outer_atoms_move_out_from_slab_middle_A": {"Li": 0.23}}, "structure": {"origin_choice": 2, "cell": {"a": 6.131, "b": 9.184, "c": 10.444}, "sites": [["Li", "16c", 0, 0, 0], ["Ir", "16g", 0.125, 0.125, 0.4919], ["B", "16f", 0.125, 0.4487, 0.125]], "relaxed_in": "r²SCAN", "starting_structure": "a measured one from the Crystallography Open Database", "slab": {"atoms": 36, "thickness_A": 13.8, "surface_cell": {"a": 6.06, "b": 6.06, "gamma": 119.2}}}, "ground_state": {"method": "r²SCAN", "program": "dft", "energy_above_hull_meV_per_atom": 0, "magnetic_order": "none"}, "notes_on_the_results": {"notes": ["The cut breaks 12.5 Ir–B (2.13 Å), 12.5 Li–B (2.37 to 2.69 Å), 12.5 Li–Ir (2.57 to 2.88 Å), 12.5 Li–Li (2.76 to 3.03 Å) and 6.2 Ir–Ir (2.77 Å) bonds per nm², for the two new faces together.", "Another cut of this face gives 2.12 J/m², as the mean of its two sides."]}, "run_times": {"this_property": ["The learned potential PET-OMat, first guess at the structure, which DFT may not use (12 atoms): 10 s on 4 vCPUs (AMD EPYC).", "The learned potential PET-OMat, screening and relaxations of candidate slabs, 3 runs (at most 112 atoms): from 70 s (1 face) to 5.9 min (12 faces) on 16 vCPUs, summing to 8.4 min.", "r²SCAN relaxation in a fixed cell, 6 runs (cell with vacuum): from 45 s (24 atoms, 49 k-points, 7 steps) to 98 s (48 atoms, 36 k-points, 6 steps) on 16 vCPUs (Intel Xeon), summing to 6.4 min.", "r²SCAN single point, 9 runs: from 16 s (12 atoms, 1,300 k-points) to 1.9 min (48 atoms, 72 k-points, cell with vacuum) on 16 vCPUs (Intel Xeon), summing to 8.6 min.", "Together these used 6.3 vCPU-hours.", "These runs were for 6 cuts of its faces together."]}}